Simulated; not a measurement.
{"formula": "LaGeO3Cl", "space_group": "C2/m", "property": "Bader charges", "method": {"name": "r²SCAN, with Bader's analysis of the density", "program": "our DFT code", "known_error": "In our tests on over 100 crystals, our DFT code's and VASP's mean charges of an element differed by 0.01 e in the median, and by about 0.3 e at most, in perchlorates, where our DFT code's match a calculation with all the electrons."}, "notes": ["A Bader charge is not an oxidation state: in a salt it's usually smaller, and in an alloy it also counts how the atoms share the space.", "Our own script averages the atoms' charges, and gives any maximum of the density on a bond between two like atoms of a non-metal or metalloid to those atoms.", "The remaining notes are on the crystal's structure and ground state.", "The gap in r²SCAN is typically 20 to 30% too narrow, by our tests."], "structure": {"cell": {"a": 9.488, "b": 4.008, "c": 10.577, "beta": 105.13}, "sites": [["La", "4i", 0.2156, 0, 0.2131], ["Ge", "4i", 0.3725, 0, 0.5487], ["O", "4i", 0.1717, 0, 0.4531], ["O", "4i", 0.3466, 0, 0.7142], ["O", "4i", 0.4259, 0, 0.3895], ["Cl", "4i", 0.1143, 0, 0.9041]], "relaxed_in": "r²SCAN", "starting_structure": "a calculated one, made by putting other elements into a structure from the Materials Project or the Crystallography Open Database and relaxing it with the learned potential PET-OMat"}, "values": {"mean_charges_e": {"La": 2.18, "Ge": 2.51, "O": -1.3, "Cl": -0.78}, "mean_basin_volumes_Å3": {"La": 19.4, "Ge": 6.5, "O": 13.7, "Cl": 29.9}}, "ground_state": {"method": "r²SCAN", "program": "our DFT code", "energy_above_hull_meV_per_atom": 60, "magnetic_order": "none"}, "run_times": {"this_property": ["Our DFT code, r²SCAN single point with Bader charges (12 atoms, 200 k-points): 40 s on 4 vCPUs (Intel Xeon)."]}}